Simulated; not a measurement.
{"formula": "Ra2ZrSnO6", "space_group": "Fm-3m", "property": "refractive index and optical absorption", "method": {"name": "r²SCAN by independent particles, moved to HSE06's gap, without excitons, local fields, phonons or spin–orbit coupling", "program": "dft", "known_error": "In our tests on 54 crystals with direct gaps over 1.2 eV, it missed the refractive index measured below the gap by 3% on average, while Abbe numbers were about a quarter too high, and absorption near the edge was often only half the measured."}, "notes": ["The remaining notes are on the crystal's structure and ground state.", "Nearly all the compounds of Ra from which the hull is built are copies of like elements' compounds, so a missing competing phase is likelier than usual.", "The gap in r²SCAN is typically 20 to 30% too narrow, by our tests."], "structure": {"cell": {"a": 8.42}, "sites": [["Ra", "8c", 0.25, 0.25, 0.25], ["Zr", "4a", 0, 0, 0], ["Sn", "4b", 0.5, 0.5, 0.5], ["O", "24e", 0.2512, 0, 0]], "relaxed_in": "r²SCAN", "starting_structure": "a guess, made by putting other elements into another crystal's structure, with its cell estimated from like compounds, by learned potentials and a fit to DFT's volumes"}, "values": {"refractive_index_at_long_wavelengths": 2.02, "electronic_permittivity": 4.07, "refractive_index_at_589_nm": 2.05, "abbe_number": 42, "onset_of_direct_absorption_at_1_per_μm_eV": 6.05, "onset_above_band_gap_eV": 0.55, "onset_of_direct_absorption_at_10_per_μm_eV": 6.32, "direct_absorption_at_589_nm_per_μm": 0, "efficiency_of_an_ideal_solar_cell_0.5_μm_thick_by_direct_absorption_percent": 0.0}, "ground_state": {"method": "r²SCAN", "program": "dft", "energy_above_hull_meV_per_atom": 0, "magnetic_order": "none"}, "notes_on_the_results": {"notes": ["Every transition is moved up by 1.06 eV, which makes the least direct gap 5.52 eV, as in HSE06. That is also its band gap, to within 0.02 eV.", "The transition across r²SCAN's least direct gap, at X, is forbidden or nearly so: its Kane energy 2|p|²/m is under 0.01 eV. The first transition at that point whose mean Kane energy is 1 eV or more lies 0.95 eV higher.", "Direct absorption that is under 1 per μm, but can still matter in a thick piece, begins at the least direct gap of 5.52 eV.", "Up to 13 eV, the mean ε₂, smoothed by 0.1 eV, has peaks of 7.4 at 7.3 eV, 5.9 at 10.0 eV and 4.7 at 11.6 eV.", "The onsets share the error of HSE06's gap. In our tests on crystals other than halides to which it gave 4 to 6 eV, HSE06 missed 14 measured band gaps by 0.4 eV on average, nearly always too narrow, and 28 edges of absorption by as much, either way."]}, "run_times": {"this_property": ["HSE06 single point (10 atoms, 4×4×4 k-mesh): 11 s on 16 vCPUs (Intel Xeon).", "r²SCAN single point with independent-particle optics, 2 runs (10 atoms, 5×5×5 k-mesh): 6 s (1 k-point for the optics, 34 empty bands) and 30 s (47 empty bands, k·p interpolation between the k-points) on 4 vCPUs (AMD EPYC).", "Together these used 5.3 vCPU-minutes."]}}